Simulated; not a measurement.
{"formula": "Ca2Ni3CuSi2", "space_group": "P3m1", "property": "surface energy and work function", "of": {"face": "(1 0 -1 0)", "terminations": ["half a plane of CaNi2, with CaNiCu at 1.15 Å beneath it as cut", "half a plane of CaNi2, with 2 Si at 1.15 Å beneath it as cut"]}, "method": {"name": "r²SCAN on a slab", "program": "dft", "known_error": "In our r²SCAN tests, work functions were 0.2 eV too low on average and up to 0.7 (37 faces of 16 crystals), and five elements' mean surface energies within 21% of measurement; compounds' are untested."}, "notes": ["The slab has no spin, so any moment that Ni would take up at the face is left out.", "The surface stress is rough: in our test on one face of a metal, it went from 0.8 to 1.9 N/m with the mesh and the thickness.", "The cut leaves half of one plane on each side, and a face that ends in a whole plane can have very different values.", "The slab's two sides differ, so its energy and stress are their means, and any pair of numbers is in the order of the terminations.", "The slab is bare and stoichiometric. A learned potential (PET-OMat) chose its cut and starting positions, from which r²SCAN relaxed it, with its middle held. A reconstruction may have been missed, and no other thickness was tried."], "values": {"mean_surface_energy_J_per_m2": 1.73, "work_function_eV": [3.47, 3.62], "mean_tensile_surface_stress_averaged_over_directions_N_per_m": 0.7, "outer_atoms_move_out_from_slab_middle_A": [{"Ca": -0.07, "Ni": -0.23}, {"Ca": -0.11, "Ni": -0.18}]}, "structure": {"cell": {"a": 3.986, "c": 9.865}, "sites": [["Ca", "1a", 0, 0, 0], ["Ca", "1b", "1/3", "2/3", 0.4948], ["Ni", "1a", 0, 0, 0.2825], ["Ni", "1a", 0, 0, 0.7111], ["Ni", "1b", "1/3", "2/3", 0.2065], ["Cu", "1b", "1/3", "2/3", 0.7901], ["Si", "1c", "2/3", "1/3", 0.2447], ["Si", "1c", "2/3", "1/3", 0.7321]], "relaxed_in": "r²SCAN", "starting_structure": "a calculated one from the Open Quantum Materials Database", "slab": {"atoms": 48, "thickness_A": 10.4, "surface_cell": {"a": 7.97, "b": 9.86, "gamma": 90.0}}}, "ground_state": {"method": "r²SCAN", "program": "dft", "energy_above_hull_meV_per_atom": 6, "magnetic_order": "none"}, "notes_on_the_results": {"notes": ["The cut breaks 11.4 Ca–Ni (3.07 to 3.14 Å), 10.2 Ni–Si (2.31 to 2.33 Å), 8.9 Ca–Si (3.28 to 3.37 Å), 3.8 Ca–Cu (3.10 Å), 3.8 Ni–Cu (2.43 Å), 3.8 Ni–Ni (2.42 Å) and 2.5 Cu–Si (2.37 Å) bonds per nm², besides 3.8 Ca–Si (3.50 Å) contacts, for the two new faces together.", "Another cut of this face gives 1.74 J/m², as the mean of its two sides.", "Another cut of this face gives 1.69 J/m², as the mean of its two sides."]}, "run_times": {"this_property": ["The learned potential PET-OMat, first guess at the structure, which DFT may not use (8 atoms): 9 s on 4 vCPUs (AMD EPYC).", "The learned potential PET-OMat, screening and relaxations of candidate slabs, 3 runs (at most 112 atoms): from 61 s (1 face) to 4.0 min (13 faces) on 16 vCPUs (AMD EPYC), summing to 6.2 min.", "r²SCAN relaxation in a fixed cell, 6 runs (cell with vacuum): from 14 s (16 atoms, 100 k-points, 4 steps) to 2.8 min (64 atoms, 20 k-points, 5 steps) on 16 vCPUs (AMD EPYC), summing to 8.8 min.", "r²SCAN single point, 11 runs: from 13 s (16 atoms, 196 k-points, cell with vacuum) to 4.6 min (48 atoms, 42 k-points, cell with vacuum) on 16 vCPUs, summing to 19 min.", "r²SCAN single point (8 atoms, 1,372 k-points): 46 s on 4 vCPUs (Intel Xeon).", "Together these used 9.0 vCPU-hours.", "These runs were for 6 cuts of its faces together."]}}